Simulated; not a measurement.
{"material": "amorphous Ta₉₀Ti₁₀ oxide", "family": "optical oxide films and glasses", "design": {"base": "Ta", "second": "Ti", "second_percent": 10, "third": null, "third_percent": 0, "fourth": null, "fourth_percent": 0}, "nominal_atomic_percent": {"O": 71.01, "Ta": 26.09, "Ti": 2.9}, "method": "The learned potential PET-MAD-S 1.6 cooled 6 melts of about 100 atoms (starting temperature 3700 to 4500 K) at 81 to 99 K/ps, with its pressure corrected to DFT's, to 45% of their starting temperature, and then to 300 K in a few ps. r²SCAN+rVV10 then relaxed each glass's atoms and volume at 0 K. Springs kept the hot anions from pairing. So fast a quench leaves more disorder than a real glass has, and the composition may really crystallise or unmix. VASP then calculated the cells in r²SCAN+rVV10 at one k-point, without spin. A cell counts as relaxed if no force is over 0.15 eV/Å. A learned potential proposes how the ions follow a strain or a field, and directions in which it slides are pinned. That can leave one cell's modulus a fifth too high. The moduli are Voigt's averages, an upper bound. Neighbours are counted within 1.32 times the cation's usual distance to its three nearest anions, and their means are over the cations. The mean bond length averages each kind of bond's median. The formation energy is from the elements' crystals and molecules, whose runs had their own cutoff and k-meshes, with no correction. The electrons' responses are plain r²SCAN's. The spectrum is of independent electrons on a finer mesh, with the empty bands raised by HSE06's shift. Tauc's line is fitted where α is 30,000 to 200,000 per cm, and no gap is given where it ends well below the cells' lowest transitions. The index is at 633 nm, from ε∞ in a finite field, with that spectrum's dispersion.", "check_against_measurements": {"summary": "Against measurements on dense films and bulk glasses of oxides and oxynitrides, this method's mean error, and its root-mean-square error in a change, were: density 1% low and 5% (45 cases); Young's modulus 18% low and 21% (29 cases); index 1% high and 3% (34 cases); dielectric constant κ 3% low and 37% (76 cases); Tauc gap 13% low and 23% (31 cases, and 1 with no value). Over amorphous materials of all sorts, they were 1% high and 2% for 50 bond lengths, and 1% high and 13% for 53 coordination numbers. No formation energy or thermal conductivity was compared.", "properties": {"density": {"bar": "met", "least_change_taken_as_resolved": "12%"}, "Young's modulus": {"bar": "missed, with an error in a change of 21% (23% among films), against a bar of 11% and 64% for predicting no change", "least_change_taken_as_resolved": "26%"}, "refractive index": {"bar": "missed, with an error in a change of 4.1% among films, against a bar of 3.5% and 19% for predicting no change", "least_change_taken_as_resolved": "7%"}, "dielectric constant κ": {"bar": "missed, with an error in a change of 37% (45% among films), against a bar of 15% and 90% for predicting no change", "least_change_taken_as_resolved": "57%"}, "Tauc gap": {"bar": "missed, with an error in a change of 23%, against a bar of 9% and 39% for predicting no change", "least_change_taken_as_resolved": "26%"}, "mean bond length": {"bar": "missed, with an error in a change of 2.7% among films, against a bar of 2% and 22% for predicting no change", "least_change_taken_as_resolved": "4%"}, "mean coordination number": {"bar": "missed, with an error in a change of 13% (15% among films), against a bar of 10% and 69% for predicting no change", "least_change_taken_as_resolved": "17%"}}}, "density_g_per_cm3": {"mean": 7.161, "standard_error": 0.065, "cells": 6}, "youngs_modulus_gpa": {"mean": 93.741, "standard_error": 3.903, "cells": 6}, "refractive_index": {"mean": 2.13, "standard_error": 0.016, "cells": 4}, "static_dielectric_constant": {"mean": 19.635, "standard_error": 0.822, "cells": 4}, "tauc_gap_ev": {"mean": 4.556, "standard_error": 0.064, "cells": 4}, "mean_coordination": {"mean": 5.58, "standard_error": 0.035, "cells": 6}, "mean_bond_length_angstrom": {"mean": 1.952, "standard_error": 0.002, "cells": 6}, "formation_energy_ev_per_atom": {"mean": -3.043, "standard_error": 0.005, "cells": 6}, "reuss_lower_bound_on_youngs_modulus_gpa": 87.245, "neighbours": {"O": {"Ta": {"number": 2.056, "median_distance_angstrom": 1.958}, "Ti": {"number": 0.223, "median_distance_angstrom": 1.898}}, "Ta": {"O": {"number": 5.615, "median_distance_angstrom": 1.958}}, "Ti": {"O": {"number": 5.278, "median_distance_angstrom": 1.898}}}, "spectrum": {"note": "Near and below the gap it includes the defect states that so fast a quench leaves.", "photon_energy_ev": [3.6, 4.1, 4.6, 5.1, 5.6, 6.1, 6.6, 7.1, 7.6], "epsilon_2": [0.0, 0.0, 0.061, 0.927, 2.909, 4.817, 5.692, 5.606, 5.197]}, "notes_on_the_results": {"remarks": ["HSE06's highest filled and lowest empty levels at Γ, which may be a defect's, lie 4.64, 4.45, 4.78, 4.42 eV apart in the cells. It puts the six levels on each side of the gap 1.13 eV further apart, on average, than r²SCAN does.", "Tauc's line is fitted to the cells' mean r²SCAN spectrum of independent electrons, raised by that much, where α is 30,000 to 200,000 cm⁻¹. α first reaches 10,000 cm⁻¹ at 4.70 eV and 100,000 cm⁻¹ at 5.15 eV.", "The cells' own indices are 2.147, 2.087, 2.121, 2.162, and those cells' mean density is 7.218 g/cm³."]}, "run_times": ["melt and quench on the learned potential PET-MAD-S 1.6 (with VASP's single points, to correct its pressure), 6 runs (100 atoms): 4,305 to 9,550 s each on 4 vCPUs (AMD EPYC, Intel Xeon).", "r²SCAN+rVV10 relaxation in VASP, 6 runs (100 atoms): 669 to 3,731 s each on 16 vCPUs (AMD EPYC, Intel Xeon).", "r²SCAN response to a field in VASP, 4 runs (100 atoms): 1,489 to 3,689 s each on 16 vCPUs (AMD EPYC, Intel Xeon).", "r²SCAN+rVV10 force constants in VASP, 4 runs (100 atoms): 542 to 1,099 s each on 16 vCPUs (AMD EPYC, Intel Xeon).", "r²SCAN+rVV10 elastic constants in VASP, 6 runs (100 atoms): 961 to 2,087 s each on 16 vCPUs (AMD EPYC, Intel Xeon).", "HSE06 levels in VASP, 4 runs (100 atoms): 225 to 354 s each on 16 vCPUs (AMD EPYC, Intel Xeon).", "r²SCAN optical spectrum in VASP, 4 runs (100 atoms): 628 to 964 s each on 16 vCPUs (AMD EPYC, Intel Xeon)."]}